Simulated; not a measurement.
{"formula": "Sr2Pd6PTe", "space_group": "Pmmn", "property": "electric field gradients and quadrupole couplings", "method": {"name": "r²SCAN", "program": "dft", "known_error": "In our tests on 74 crystals, 83 quadrupole couplings of various elements lay typically 10% from the measured ones, and within 25% four times in five, though small ones can be far off."}, "notes": ["The gradients are for atoms at rest. Vzz is the tensor's principal value of largest size. A coupling is the size of eQVzz/h, for the isotope's tabulated quadrupole moment Q (Stone, IAEA, INDC(NDS)-0833, 2021). A site's number counts its element's sites in the structure's order.", "Spin–orbit coupling is left out, which can move the gradients at and beside Te. In our tests it moved some heavy elements' by next to nothing, and Bi's in Bi₂Se₃ by over half."], "caution": "Some of these results are doubtful; see the notes after them.", "values": {"sites": {"Sr": {"Vzz_1e21_V_per_m2": 0.96, "asymmetry": 0.15, "Vzz_axis": "at 68° to its shortest bond (to Pd)", "isotope": "87Sr", "quadrupole_coupling_size_MHz": 7.05, "highest_NQR_line_MHz": 1.17}, "Pd1": {"Vzz_1e21_V_per_m2": null}, "Pd2": {"Vzz_1e21_V_per_m2": null}, "Pd3": {"Vzz_1e21_V_per_m2": null}, "P": {"Vzz_1e21_V_per_m2": -1.99, "asymmetry": 0.45}, "Te": {"Vzz_1e21_V_per_m2": -13.5, "asymmetry": 0.96}}}, "structure": {"origin_choice": 2, "cell": {"a": 5.713, "b": 8.993, "c": 8.171}, "sites": [["Sr", "4e", 0.25, 0.0113, 0.2292], ["Pd", "4e", 0.25, 0.0048, 0.6174], ["Pd", "4f", 0.0098, 0.25, 0.9526], ["Pd", "4f", 0.5062, 0.25, 0.5056], ["P", "2a", 0.25, 0.25, 0.726], ["Te", "2b", 0.25, 0.75, 0.7843]], "relaxed_in": "r²SCAN", "starting_structure": "a calculated one from the Alexandria database"}, "ground_state": {"method": "r²SCAN", "program": "dft", "energy_above_hull_meV_per_atom": 96, "magnetic_order": "none"}, "notes_on_the_results": {"notes": ["In 10²¹ V/m², Vzz comes out as −8.32 (asymmetry 0.30) at Pd1, −9.34 (asymmetry 0.88) at Pd2 and +6.15 (asymmetry 0.10) at Pd3. That isn't given as a value, since it's what is left of large parts that cancel, on which our codes have disagreed.", "At P and Te, a coarser mesh of k-points may change the gradient by up to a quarter, or by 0.04 × 10²¹ V/m² where it is small.", "Where the asymmetry is near 1, Vzz's sign and axis say little."]}, "run_times": {"this_property": ["r²SCAN single point with electric field gradients, 2 runs (20 atoms): 19 s (210 k-points) and 47 s (480 k-points) on 16 vCPUs (Intel Xeon)."]}}